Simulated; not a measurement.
{"formula": "KLi2(OH)3", "space_group": "P2_1/m", "property": "lattice thermal conductivity", "of": {"temperature_K": 300}, "method": {"name": "the phonons' Boltzmann equation with three-phonon, four-phonon and isotope scattering, and wave-like tunnelling between branches, on forces from r²SCAN+rVV10", "program": "The DFT code, phono3py 4.13 and FourPhonon 1.3, with our own scripts for the force constants", "known_error": "In our tests near 300 K, some in PBEsol, crystals that were too anharmonic for this method or had imaginary modes came out at 0.3 to 4 times the measured value."}, "notes": ["The crystal is taken as perfectly ordered, and any mixing of its elements on one kind of site, as in a solid solution, would usually lower the conductivity, and greatly if their masses differ widely.", "An element's sites are numbered in the order in which the structure lists them.", "Wavevectors q are in the reciprocal axes of the conventional cell.", "The remaining notes are on the crystal's structure and ground state.", "The gap in r²SCAN+rVV10 is typically 20 to 30% too narrow, by our tests."], "caution": "Some of these results are doubtful; see the notes after them.", "structure": {"cell": {"a": 5.663, "b": 5.034, "c": 5.946, "beta": 102.48}, "sites": [["K", "2e", 0.1579, 0.25, 0.2734], ["Li", "4f", 0.3487, 0.0043, 0.8156], ["O", "2e", 0.0881, 0.25, 0.7967], ["O", "2e", 0.6182, 0.25, 0.9207], ["O", "2e", 0.6763, 0.25, 0.4203], ["H", "2e", 0.6135, 0.25, 0.5586], ["H", "2e", 0.7806, 0.25, 0.8906], ["H", "2e", 0.9687, 0.25, 0.6518]], "relaxed_in": "r²SCAN+rVV10", "starting_structure": "a calculated one from the Materials Project"}, "values": {"conductivity_W_per_m_K": null}, "ground_state": {"method": "r²SCAN+rVV10", "program": "dft", "energy_above_hull_meV_per_atom": 0, "magnetic_order": "none"}, "notes_on_the_results": {"notes": ["The conductivity isn't settled, since the calculation gives its phonons a mean width of 9.3% of their frequencies, which is too wide for the method, whose limit is 8%. That width may be the method's error, since the crystal has stiff bonds, with phonons up to 3742 cm⁻¹, and where such bonds swing, as in a molecular ion, this method can overstate four-phonon scattering. Without four-phonon scattering, whose calculated rates are unsure once they are so high, the mean width would be 3.1%. The fitted force constants give no imaginary phonon.", "The solution itself came to 2.49 W/(m K), as a mean over directions. That and the figures below may be far off, and count as no values. In our tests, crystals that were too anharmonic mostly came out at 0.4 to 0.9 times their measured conductivities, but CuI at 4 times. The force constants were fitted to the forces in 78 randomly displaced supercells, with Born charges found by perturbation theory with r²SCAN.", "By direction, the solution came to 2.28 W/(m K) along a, 3.04 along b and 2.03 along c, and its principal values are 1.92, 2.50 and 3.04. The lowest lies 26° from c.", "The heat capacity is 2.76 MJ/(m³ K). In displacements as large as classical thermal motion's, the cubic forces are 26% of the harmonic ones. The strongest bonds set that figure, which says little of a loosely held atom. Over all the modes, most of which carry little heat, the phonons' widths are on average 9.3% of their frequencies, and would be 3.1% without four-phonon scattering. Four-phonon collisions make 30% of the scattering of those that carry the heat.", "Half of the heat is carried by phonons below 69 cm⁻¹, and nine tenths below 258, in a spectrum that reaches 3742 and whose widest gap runs from 1103 to 3496. Half is carried by free paths of over 7.9 nm, in modes that hold 1.2% of the heat capacity. Half is carried by phonons that are faster than 2.8 km/s, and half by those that live longer than 2.8 ps. These medians follow whichever modes still carry the heat, so more scattering can raise them.", "By frequency, in steps of 50 cm⁻¹ from zero, the shares of the heat are 28, 39, 6, 9, 7, 4 and 2%, with 5% above 350. By branch, counted from the lowest at each wavevector, the first 6 carry 18, 28, 21, 2, 1 and 1%, and the other 48 together 29%.", "These are the 8 modes with the largest shares of the heat on this mesh of 441 wavevectors, each with its number of equivalent wavevectors, its frequency, speed and lifetime, and their joint share: branch 3 at q = (0, 1/9, 0), ×2, 46 cm⁻¹, 6.0 km/s, 8.9 ps, 3.4%; branch 3 at q = (0, 0, 1/7), ×2, 46 cm⁻¹, 5.3 km/s, 7.0 ps, 2.3%; branch 2 at q = (0, 1/9, 0), ×2, 24 cm⁻¹, 3.2 km/s, 19 ps, 2.1%; branch 2 at q = (1/7, 0, 0), ×2, 27 cm⁻¹, 3.1 km/s, 17 ps, 2.0%; branch 3 at q = (1/7, 0, 0), ×2, 53 cm⁻¹, 5.9 km/s, 4.5 ps, 2.0%; branch 3 at q = (1/7, 1/9, −1/7), ×4, 67 cm⁻¹, 4.7 km/s, 4.5 ps, 1.9%; branch 2 at q = (0, 0, 1/7), ×2, 27 cm⁻¹, 3.4 km/s, 14 ps, 1.9%; branch 2 at q = (0, 1/9, 1/7), ×4, 40 cm⁻¹, 3.5 km/s, 8.1 ps, 1.9%. The modes nearest Γ also stand for the longer waves that the mesh misses, so their shares, and those of the lowest frequencies, depend on the mesh. The four-phonon rates are sampled at random, so the lifetime and share of a mode that is scattered mostly that way can be far off.", "It would be 37% higher without four-phonon scattering, the same with one isotope of each element, and the same by relaxation times. Tunnelling between modes gives 29% of it, or 0.71 W/(m K), which is left out of the shares of the heat above. Our own correction for the longest sound waves, which phono3py's mesh samples poorly, gives 10% of the conductivity. In grains of 100 nm, whose walls scatter every phonon, it is 2.25 W/(m K), or 90% as much. That includes 0.71 W/(m K) of tunnelling, which was calculated again with the walls' scattering added to the modes' widths. Of the heat in those grains, tunnelling aside, half is carried below 77 cm⁻¹ and nine tenths below 273, and the lowest three branches carry 62%. With tunnelling, the conductivity within such a grain is 2.05 W/(m K) along a, 2.77 along b and 1.84 along c. Tunnelling isn't calculated again for the mean values without four-phonon scattering and with one isotope of each element, but is held at 0.71 W/(m K).", "By the fitted force constants, the lowest optical mode at Γ is 101 cm⁻¹, moving the atoms mostly along b, with 91% of its kinetic energy on K; and the lowest mode of the waves that double the cell, at q = (0, 0, 1/2), is 53 cm⁻¹, moving the atoms mostly along b, with 47% of its kinetic energy on O (16% on O2 and 16% on O1), 38% on K and 13% on Li. A mode can be low because its atoms are heavy, so these shares needn't show which atom is held most loosely.", "At 300 K its phonons are strongly damped. Heat then also shifts their frequencies, which is left out, and can change the value by a third or more. The widths and the four-phonon share may be too high, and the conductivity too low, since the crystal has stiff bonds, with phonons up to 3742 cm⁻¹, and where such bonds swing, as in a molecular ion, this method can overstate four-phonon scattering. Hydrogen's zero-point motion is large, and its effect on the force constants is left out. In our test, r²SCAN gave LiH 1.5 times its measured conductivity, and NaH 3 times a pressed pellet's.", "A separate calculation of its harmonic spectrum, by frozen waves, found no imaginary mode at its own wavevectors.", "The remaining notes are on the crystal's structure and ground state.", "Learned potentials relaxed some other structures of this formula and put them higher, and DFT didn't calculate them, so one may still be lower."]}, "run_times": {"this_property": ["Drawing of randomly displaced supercells: 2 s on 4 vCPUs (Intel Xeon).", "r²SCAN+rVV10 single point, 78 runs: from 6 s (90 atoms, 2×2×2 k-mesh) to 14 s (90 atoms, 9 k-points) on 16 vCPUs (AMD EPYC), summing to 12 min.", "r²SCAN+rVV10 single point, 4 runs (54 atoms, 6 k-points): 9 to 12 s each on 4 vCPUs (AMD EPYC), summing to 44 s.", "r²SCAN DFPT permittivity and Born charges with their ground state (18 atoms, 60 k-points, further k-points of its own for the field's response): 10 s on 16 vCPUs (AMD EPYC).", "phono3py and FourPhonon, phonon Boltzmann transport with three-phonon scattering and randomly sampled four-phonon processes, after a fit of force constants to given forces (18 atoms, 441 three-phonon q-points): 9.3 min on 16 vCPUs (Intel Xeon).", "Together these used 5.7 vCPU-hours."]}}